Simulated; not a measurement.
{"formula": "RhPSe", "space_group": "P2_13", "property": "band gap under pressure", "method": {"name": "r²SCAN, from cells of slightly less and more volume with the shape and atoms relaxed, at 0 K", "program": "dft", "known_error": "In our tests of r²SCAN on nine mostly stiff crystals without moments, the gap's dE/d ln V was on average 1.0 eV from the measured one and its dE/dP 7 meV per GPa, though a soft crystal's error per GPa can be many times that."}, "notes": ["The remaining notes are on the crystal's structure and ground state.", "A real form can lie above another if it is made at high pressure or temperature. DFT can also misrank two forms, as r²SCAN puts rutile above anatase, and hcp Co above bcc.", "The gap in r²SCAN is typically 20 to 30% too narrow, by our tests."], "structure": {"cell": {"a": 5.826}, "sites": [["Rh", "4a", 0.0138, 0.0138, 0.0138], ["P", "4a", 0.6135, 0.6135, 0.6135], ["Se", "4a", 0.3847, 0.3847, 0.3847]], "relaxed_in": "r²SCAN", "starting_structure": "a calculated one from the Materials Project"}, "values": {"gap_slope_with_pressure_meV_per_GPa": 20.7, "gap_slope_with_log_volume_eV": -3.29, "least_direct_gap_slope_with_log_volume_eV": -2.03, "hydrostatic_bulk_modulus_GPa": 159}, "ground_state": {"method": "r²SCAN", "program": "dft", "energy_above_hull_meV_per_atom": 20, "band_gap_eV": 1.37, "magnetic_order": "none"}, "notes_on_the_results": {"notes": ["With 2% less and more volume (steps of 0.02 in ln V), and the shape and atoms relaxed, the pressure changes by +3.34 and −3.02 GPa, which is a bulk modulus of 159 GPa.", "The r²SCAN gap changes by +63 meV when squeezed and by −69 meV when stretched, so dE/d ln V is −3.29 eV and dE/dP is 20.7 meV per GPa.", "The least direct gap changes by +40 meV when squeezed and by −41 meV when stretched, so its dE/d ln V is −2.03 eV and its dE/dP is 12.7 meV per GPa.", "The remaining notes are on the crystal's structure and ground state.", "The crystal lies 20 meV per atom above another structure of this formula, one from Alexandria in space group Pca2_1."]}, "run_times": {"this_property": ["r²SCAN relaxation in a fixed cell, 3 runs (12 atoms, 250 k-points): from 12 s (3 steps) to 16 s (4 steps) on 16 vCPUs (AMD EPYC), summing to 44 s.", "r²SCAN single point with band energies, 3 runs (12 atoms, 54 k-points): from 14 s (bands at 35 k-points) to 15 s (bands at 34 k-points) on 4 vCPUs (AMD EPYC), summing to 43 s.", "Together these used 15 vCPU-minutes."]}}